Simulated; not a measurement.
{"formula": "CoSe2", "space_group": "Pa-3", "property": "relaxed structure and ground state", "method": {"name": "BLYP", "program": "dft", "in_general": "The crystal is relaxed with density functional theory in a plane-wave PAW code, using BLYP, a GGA functional, with spin. DFT starts from a learned potential's guess (PET-MAD or PET-OMat) where that lies near the starting structure, and from the starting structure too where the guess goes far. A few collinear magnetic orders are tried wherever a moment survives, and the relaxation keeps the starting symmetry unless such an order lowers it. All this is at 0 K, for perfectly ordered crystals, without zero-point energy, spin–orbit coupling, a Hubbard U or long-range dispersion forces.", "caveats": ["The ground state's runs didn't search the filling of the open d or f shell, so a state of lower energy, perhaps with a gap, may have been missed."]}, "structure": {"cell": {"a": 6.025}, "sites": [["Co", "4a", 0, 0, 0], ["Se", "8c", 0.3785, 0.3785, 0.3785]], "relaxed_in": "BLYP", "starting_structure": "a measured one from the Crystallography Open Database", "before_relaxation": {"space_group": "Pa-3", "cell": {"a": 5.859}, "sites": [["Co", "4a", 0, 0, 0], ["Se", "8c", 0.3795, 0.3795, 0.3795]]}}, "values": {"volume_Å3_per_atom": 18.23, "density_g_per_cm3": 6.59, "formation_energy_eV_per_atom": -0.157, "band_gap_eV": 0.0, "magnetic_order": "ferromagnetic", "net_spin_moment_μB_per_formula_unit": 0.99, "largest_atomic_spin_moment_μB": 0.97}, "measured": ["Measured at an unlisted temperature: a = 5.859 Å (Acta Chemica Scandinavica, 1969; COD 9012536). The relaxed volume is 8.7% larger. In the measured cell, the relaxed fractional coordinates put every atom within 0.01 Å of its measured place."], "notes_on_the_results": {"notes": ["Relaxed CoSe₂: space group Pa-3, 12 atoms in the primitive cell, 18.23 Å³ per atom, 6.59 g/cm³", "Neighbours: Co has 6 Se at 2.50 Å [CoSe₆ octahedron, angles 85 to 95°]. Se has 3 Co at 2.50 Å and 1 Se at 2.54 Å.", "Formation energy: −0.157 eV per atom, from ferromagnetic hcp Co (space group P6_3/mmc) and trigonal Se (space group P3_121).", "Magnetism: ferromagnetic, with a net moment of 0.99 μB per formula unit (μ₀M = 0.210 T). The moments within atomic spheres, whose radii are about 0.4 of each atom's shortest bond and so grow with it, are Co 0.97 μB.", "This is the lowest state found from 13 collinear starts. On the structure relaxed from parallel spins, rougher runs with fewer k-points give the states these energies in meV per Co, by the share of Co–Co pairs that are opposed: parallel, 0; 1/3 at 4.26 Å and 1/3 at 6.03 Å, +21; 1/4 at 4.26 Å and half at 6.03 Å, +23; half at 4.26 Å and 2/3 at 6.03 Å (0.7 μB on Co), +35; half at 4.26 Å and all at 6.03 Å (0.7 μB on only 3/4 of the Co), +45. The list leaves out further states, from +38 up.", "Band gap (BLYP): none, so it is a metal. The density of states at the Fermi level, averaged over about 0.1 eV, is 0.35 per eV per atom. Its spin polarisation is 81%, in favour of the majority spin. It isn't a half-metal: the minority spin has a gap of 0.65 eV, but the Fermi level lies 0.18 eV above it."]}, "run_times": {"this_calculation": ["BLYP single point, 9 runs: from 6 s (12 atoms, 54 k-points, spin-polarised) to 53 s (24 atoms, 64 k-points, spin-polarised, light settings) on 4 vCPUs, summing to 3.5 min.", "BLYP single point, 8 runs (spin-polarised): from 9 s (24 atoms, 4×4×4 k-mesh, light settings) to 52 s (24 atoms, 64 k-points, light settings) on 16 vCPUs, summing to 3.7 min.", "BLYP relaxation, 4 runs (spin-polarised): from 10 s (12 atoms, 250 k-points, 6 steps) to 1.9 min (24 atoms, 5×5×5 k-mesh, 13 steps) on 16 vCPUs, summing to 5.0 min.", "BLYP relaxation (12 atoms, 250 k-points, 5 steps): 13 s on 4 vCPUs (AMD EPYC).", "BLYP single point (12 atoms, 128 k-points, spin-polarised, light settings): 65 s on 4 vCPUs (Intel Xeon).", "BLYP single point (12 atoms, 128 k-points, spin-polarised, light settings): 75 s on 16 vCPUs (AMD EPYC).", "BLYP single point with band energies (12 atoms, 432 k-points, bands at 69 k-points, spin-polarised): 13 s on 16 vCPUs (Intel Xeon).", "BLYP single point with band energies (12 atoms, 432 k-points, bands at 9 k-points, spin-polarised): 21 s on 4 vCPUs (AMD EPYC).", "Together these used 3.1 vCPU-hours."]}}